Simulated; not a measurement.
{"formula": "K3IO5", "space_group": "P4/nmm", "property": "large polarons", "method": {"name": "r²SCAN, by Fröhlich's model and Feynman's solution of it, from the band masses, the Born charges and the vibrations at Γ", "program": "dft", "known_error": "In our tests on six simple semiconductors and halides, the electrons' coupling lay within 20% of the value that follows from measurements in five (listed by Devreese, arXiv:cond-mat/0004497) and was half of it in CuCl (whose measured phonon we took from memory), and holes, edges of d or f bands and compounds of Pb, Bi or Po weren't tested."}, "notes": ["Spin–orbit coupling is left out. Where an edge is made of the levels of I, other than s levels, it can change that carrier's mass severalfold, and the other values change with the mass.", "Masses are in electron masses, at the polar phonons' energy from each band edge, and α is the Fröhlich coupling. The model leaves out short-range forces, which can trap a carrier whatever its α.", "The remaining notes are on the crystal's structure and ground state.", "The gap in r²SCAN is typically 20 to 30% too narrow, by our tests."], "caution": "Some of these results are doubtful; see the notes after them.", "structure": {"origin_choice": 2, "cell": {"a": 6.233, "c": 8.121}, "sites": [["K", "2a", 0.75, 0.25, 0], ["K", "2b", 0.75, 0.25, 0.5], ["K", "2c", 0.25, 0.25, 0.2101], ["I", "2c", 0.25, 0.25, 0.7413], ["O", "2c", 0.25, 0.25, 0.5196], ["O", "8j", 0.0444, 0.0444, 0.7874]], "relaxed_in": "r²SCAN", "starting_structure": "a calculated one from the Materials Project"}, "values": {"electron_frohlich_coupling": null, "electron_polaron_binding_meV": null, "electron_polaron_mass_m_e": null, "hole_frohlich_coupling": null, "hole_polaron_binding_meV": null, "hole_polaron_mass_m_e": null, "mean_longitudinal_polar_phonon_meV": null}, "ground_state": {"method": "r²SCAN", "program": "dft", "energy_above_hull_meV_per_atom": 18, "magnetic_order": "none"}, "notes_on_the_results": {"notes": ["A vibration at Γ is imaginary, at 71i cm⁻¹, so the crystal would distort. That vibration's kinetic energy is 100% O.", "ε∞ is 2.62. What follows is for the undistorted crystal, and leaves out any vibration that stays imaginary with the long wave's own field. By the others, 1/ε∞ − 1/ε₀, as a mean over directions, is 0.275. The longitudinal polar modes that screen most lie between 12 and 94 meV. One mean stands for them only roughly. Of all this, only ε∞ counts as a value.", "Electrons, at Γ: the conductivity mass is 0.71, and α uses ⟨√m⟩² = 0.72. Summed over the polar modes, α is 5.30, and with a mean phonon of 30 meV the length √(ħ/2mω) is 13.3 Å. The polaron is bound by 173 meV, and its mass is 3.4. None of these numbers for the electrons counts as a value, since the crystal would distort.", "Holes, at Γ: the conductivity mass is 4.1, and α uses ⟨√m⟩² = 5.3. Summed over the polar modes, α is 14.67, and with a mean phonon of 30 meV the length √(ħ/2mω) is 4.9 Å. The polaron is bound by 771 meV, and its mass is 11000. With the band's anisotropy, the coupling is taken to add to the polaron's mass as α = 19.83 would in a round band. By direction and band, the masses run from about 2.6 to 57 or more, so one mass stands for them only roughly. The polaron's binding and mass are unsure, since so strongly coupled a carrier may well trap itself and hop, which a large polaron's model doesn't describe. None of these numbers for the holes counts as a value, since the crystal would distort.", "The remaining notes are on the crystal's structure and ground state.", "The crystal's relaxation began in space group P4/ncc with 36 atoms in the primitive cell, and ended within 0.03 Å of the higher symmetry of space group P4/nmm.", "The crystal lies 18 meV per atom above another structure of this formula, one built by analogy in space group P3_121."]}, "run_times": {"this_property": ["r²SCAN DFPT Γ-point phonons, permittivity and Born charges with their ground state (18 atoms, 54 k-points, further k-points of its own for the field's response): 36 s on 16 vCPUs (AMD EPYC).", "r²SCAN single point with band energies (18 atoms, 36 k-points, bands at 49 k-points): 17 s on 16 vCPUs (Intel Xeon).", "Together these used 14 vCPU-minutes."]}}